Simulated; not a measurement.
{"subject": "Diffusion of one Ti adatom at a B step (with a triangular microfacet) of Pt(111)", "series": ["Adatoms at a B step (with a triangular microfacet) of Pt(111), in which the adatom changes", "Ti adatoms at a B step (with a triangular microfacet) of metals' close-packed faces, in which the substrate's metal changes"], "substrate": "The cell has Pt₉₆ and one adatom, in 11.08 × 13.00 Å at 90°, and is 25.1 Å high. It was cut from the fcc crystal (a = 3.918 Å in PBEsol), with close-packed rows along x, and its lowest 48 atoms are held. The slab is the vicinal (3 3 2) face, whose straight steps have no kinks and lie only five or six rows apart. The clean slab was relaxed in each semilocal method, also from one random shake, which found nothing lower by over 0.02 eV. No other reconstruction was tried, whatever the real face does.", "method": {"PBEsol": "Plane-wave PAW in the DFT code, with a cutoff of 420 eV (the middle of a smooth one), 3 × 3 k-points centred on Γ, Gaussian smearing of 0.15 eV extrapolated to zero, and a dipole correction. Sites and saddles were run without spin, unless a test of each found a lower magnetic state. Each site and saddle is converged to 0.03 eV/Å on DFT's own forces, and each saddle's DFT curvature along its path is negative or nearly zero, unless a doubt says otherwise. Forces had an SCF tolerance of 1e-6 eV an atom, which is looser than the default. Each energy had the default, and the program's search for lower electronic states. In a magnetic slab that search keeps the order of the slab's moments.", "r²SCAN+rVV10": "Converged in the same way at its own lattice constant (+0.2%), with a cutoff of 570 eV. Its points began at PBEsol's, and it had no search of its own for other sites or paths.", "RPBE": "Converged in the same way at its own lattice constant (+1.9%), with a cutoff of 420 eV. Its points began at PBEsol's, and it had no search of its own for other sites or paths.", "search": "The learned potential PET-MAD-S v1.6.0 and then PET-OMAD-S v1.0.0, corrected to this case's 35 PBEsol points, proposed the structures. From 18 unlike places it found 5 sites and traced 4 paths between sites, and 3 exchanges with one surface atom, of which DFT followed the lowest if it came within about 0.6 eV of the hops. Every energy here is DFT's, but which sites a saddle joins, and the stability of each point in other directions, rest on that corrected potential.", "left_out": "The energies have no zero-point or thermal part, and no spin–orbit coupling. The cell is neutral, and the surface has no defects but those named."}, "known_errors": ["Against 5 measured barriers along steps, r²SCAN+rVV10's median error is 35% (0.27 eV), and against 10 measured Ehrlich–Schwoebel barriers it is 0.15 eV (120% of their mean size), with 0.68 eV the worst. PBEsol's are 39% and 136%, and RPBE's 30% and 98%. Always guessing the median measured value would err by 18% and 0.05 eV (44%), so both miss our marks. It was noticed afterwards that one measured descent probably counts from a trap at the step's brink. Counted so, r²SCAN+rVV10's median error falls to 0.10 eV (85%), which still misses. Real steps have kinks, at which descent can be easier. On flat faces, mostly of metals, r²SCAN+rVV10's barriers have a median error of 26% against 87 measurements, which misses our mark of 20%.", "Against 26 measured adsorption energies of metal atoms, nearly all on metals, r²SCAN+rVV10's median error is 26% (0.53 eV; always guessing the measured median gives 15%), and it binds too strongly in 21. That misses our mark of 10%.", "A harder search from other starts, begun on another potential, was made for 7 random cases of this sort (1 slower one had not ended, and may do worse). It changed none of 27 barriers by over 0.03 eV, and 1 more had a value in only one of the searches. Rearranged structures are only met by chance, and it met one over 0.1 eV below the usual search's lowest in none of those cases.", "In 4 random cases at steps, one more layer with a finer k-mesh and more vacuum changed barriers by a mean of 0.02 eV (4% of their mean size) and at most 0.05 eV, and adsorption energies by a mean of 0.01 eV (1% or less of their mean size) and at most 0.01 eV. It changed one case's Ehrlich–Schwoebel barriers by more, from +0.09 to -0.06 eV by a hop, and from -0.07 to -0.16 by exchange. Wider terraces weren't tried. "], "meanings": "An adsorption energy is from the clean slab and the free atom, and is negative where the atom binds. The terrace's hop runs along the step, between the first and second rows behind the edge's own. A barrier for descending counts from the lowest site at the brink, or from the terrace's if the brink has none. An Ehrlich–Schwoebel barrier is the descent's saddle less that of the terrace's hop. In an exchange the adatom takes the place of an atom of the edge, and pushes it out to the step's foot. Exchange on the terrace and along the foot isn't covered, though on some (100) faces it is the terrace's easier move.", "doubts": ["Some of these results are doubtful; see the notes after them."], "energies_eV": {"barrier for hopping on the terrace": {"PBEsol": 0.254, "r²SCAN+rVV10": 0.24, "RPBE": 0.217}, "barrier for hopping along the step's foot": {"PBEsol": 0.378, "r²SCAN+rVV10": 0.419, "RPBE": 0.307}, "barrier for descending by a hop": {"PBEsol": 0.739, "r²SCAN+rVV10": 0.823, "RPBE": 0.717}, "Ehrlich–Schwoebel barrier, by a hop": {"PBEsol": 0.634, "r²SCAN+rVV10": 0.745, "RPBE": 0.658}, "barrier for descending by exchange": {"PBEsol": 0.144, "r²SCAN+rVV10": 0.056, "RPBE": 0.075}, "Ehrlich–Schwoebel barrier, by exchange": {"PBEsol": 0.038, "r²SCAN+rVV10": -0.022, "RPBE": 0.016}, "energy at the step's foot, from the terrace": {"PBEsol": -0.822, "r²SCAN+rVV10": -0.84, "RPBE": -0.671}, "adsorption energy at the step's foot": {"PBEsol": -8.109, "r²SCAN+rVV10": -7.354, "RPBE": -6.866}, "adsorption energy in the rearranged structure": {"PBEsol": -8.195}}, "agreement_between_methods": ["The barrier for hopping along the step's foot spans 0.112 eV among these 3 methods, or 30% of their mean size.", "They disagree on the sign of the Ehrlich–Schwoebel barrier, by exchange.", "The adsorption energy at the step's foot spans 1.243 eV among these 3 methods, or 17% of their mean size.", "Of descent by a hop and descent by exchange, descent by exchange is lower in PBEsol, r²SCAN+rVV10 and RPBE."], "rates_per_second": {"about": "At 25, 100, 250 and 400 °C, for crossing one copy of that saddle from the site that its barrier counts from, by transition-state theory with no tunnelling or recrossing. Every method takes PBEsol's prefactors, which treat the adatom alone, on a held slab, as a quantum harmonic oscillator. The prefactors haven't been checked against measurements, and an error of 0.1 eV in a barrier changes a rate 49-fold at 25 °C and 5.6-fold at 400 °C.", "hopping on the terrace": {"prefactor": "4.0e12, 4.0e12, 3.9e12, 3.9e12 (from vibrations of 4.8, 5.5 and 9.8 THz at the site, and 6.8 and 9.7 THz across the saddle)", "PBEsol": "2.0e8, 1.5e9, 1.4e10, 4.9e10", "r²SCAN+rVV10": "3.5e8, 2.3e9, 1.9e10, 6.3e10", "RPBE": "8.5e8, 4.6e9, 3.2e10, 9.3e10", "fastest_over_slowest": "4.2, 3.2, 2.3, 1.9"}, "hopping along the step's foot": {"prefactor": "2.1e12, 2.1e12, 2.1e12, 2.1e12 (from vibrations of 3.1, 4.7 and 8.3 THz at the site, and 7.3 and 7.8 THz across the saddle)", "PBEsol": "8.5e5, 1.7e7, 4.8e8, 3.1e9", "r²SCAN+rVV10": "1.7e5, 4.6e6, 1.9e8, 1.5e9", "RPBE": "1.4e7, 1.5e8, 2.3e9, 1.1e10", "fastest_over_slowest": "78, 33, 12, 6.9"}, "descending by a hop": {"prefactor": "3.3e12, 3.3e12, 3.3e12, 3.3e12 (from vibrations of 4.4, 5.6 and 9.5 THz at the site, and 7.8 and 9.1 THz across the saddle)", "PBEsol": "1.1e0, 3.4e2, 2.5e5, 9.7e6", "r²SCAN+rVV10": "4.0e-2, 2.5e1, 3.9e4, 2.3e6", "RPBE": "2.5e0, 6.8e2, 4.1e5, 1.4e7", "fastest_over_slowest": "62, 27, 10, 6.2"}, "descending by exchange": {"prefactor": "4.0e12, 4.0e12, 3.9e12, 3.9e12 (assumed to be that for hopping on the terrace, so these rates may be tenfold off or more)", "note": "The barrier is under 3 kT from 25 °C in r²SCAN+rVV10 and RPBE, and from 400 °C in PBEsol. The motion is then no longer by separate hops, and the rate is only a scale.", "PBEsol": "1.5e10, 4.5e10, 1.6e11, 3.3e11", "r²SCAN+rVV10": "4.5e11, 6.9e11, 1.1e12, 1.5e12", "RPBE": "2.1e11, 3.8e11, 7.5e11, 1.1e12", "fastest_over_slowest": "31, 15, 7, 4.6"}}, "sites_and_saddles_in_PBEsol": {"terrace site": {"nearest_neighbours_A": "2 Pt at 2.32, 1 Pt at 2.33", "distance_beyond_the_edge's_row_A": -3.94, "height_over_the_edge's_row_A": 1.84, "most_displaced_atom_of_the_slab": "Pt, by 0.16 Å", "adatom's_Bader_charge_e": 1.36, "adatom's_Hirshfeld_moment_muB": 0.0, "change_in_the_work_function_eV": -0.89, "atoms_around_the_adatom_A": "Ti 0.00 0.00 0.00; Pt -1.51 -0.42 -1.71; Pt 1.51 -0.42 -1.71; Pt 0.00 1.97 -1.24; Pt 0.00 -2.67 -2.13; Pt 2.81 1.93 -1.36; Pt -2.81 1.93 -1.36; Pt 0.00 0.85 -3.82"}, "saddle on the terrace": {"energy_over_the_terrace_site_eV": 0.254, "nearest_neighbours_A": "1 Pt at 2.26, 1 Pt at 2.28, 1 Pt at 2.68", "distance_beyond_the_edge's_row_A": -3.39, "height_over_the_edge's_row_A": 1.8, "most_displaced_atom_of_the_slab": "Pt, by 0.25 Å", "adatom's_Bader_charge_e": 1.37, "adatom's_Hirshfeld_moment_muB": 0.0, "change_in_the_work_function_eV": -0.86, "adatom's_rough_share_of_the_motion_along_the_path": 0.89, "atoms_around_the_adatom_A": "Ti 0.00 0.00 0.00; Pt -0.85 1.57 -1.39; Pt 0.80 -1.05 -1.85; Pt 2.00 1.30 -1.22; Pt -2.04 -0.91 -1.67; Pt 0.69 3.71 -1.18; Pt -0.70 0.32 -3.88; Pt -0.70 -3.24 -2.23; Pt 3.50 -0.94 -1.82; Pt -3.54 1.39 -1.43"}, "site at the brink": {"energy_over_the_terrace_site_eV": 0.149, "nearest_neighbours_A": "2 Pt at 2.31, 1 Pt at 2.36", "distance_beyond_the_edge's_row_A": -1.55, "height_over_the_edge's_row_A": 1.76, "most_displaced_atom_of_the_slab": "Pt, by 0.16 Å", "adatom's_Bader_charge_e": 1.34, "adatom's_Hirshfeld_moment_muB": 0.0, "change_in_the_work_function_eV": -0.91, "atoms_around_the_adatom_A": "Ti 0.00 0.00 0.00; Pt -1.52 -0.49 -1.68; Pt 1.52 -0.49 -1.68; Pt 0.00 1.94 -1.34; Pt 0.00 -2.73 -2.10; Pt -2.80 1.87 -1.43; Pt 2.80 1.87 -1.43; Pt 0.00 0.91 -3.83"}, "saddle of the descent by a hop": {"energy_over_the_terrace_site_eV": 0.888, "nearest_neighbours_A": "2 Pt at 2.22", "distance_beyond_the_edge's_row_A": 0.78, "height_over_the_edge's_row_A": 1.37, "most_displaced_atom_of_the_slab": "Pt, by 0.25 Å", "adatom's_Bader_charge_e": 1.27, "adatom's_Hirshfeld_moment_muB": 0.0, "change_in_the_work_function_eV": -0.97, "adatom's_rough_share_of_the_motion_along_the_path": 0.93, "atoms_around_the_adatom_A": "Ti 0.00 0.00 0.00; Pt -1.63 -0.48 -1.43; Pt 1.63 -0.48 -1.43; Pt 0.00 -2.68 -1.70; Pt 0.00 0.99 -3.07; Pt -2.82 -2.82 -1.74; Pt 2.82 -2.82 -1.74; Pt -1.38 -1.43 -3.88; Pt 1.38 -1.43 -3.88"}, "saddle of the descent by exchange": {"energy_over_the_terrace_site_eV": 0.292, "nearest_neighbours_A": "1 Pt at 2.24, 2 Pt at 2.38", "distance_beyond_the_edge's_row_A": -0.74, "height_over_the_edge's_row_A": 1.18, "most_displaced_atom_of_the_slab": "Pt, by 1.22 Å, with its neighbours 1 Ti at 2.24 Å", "adatom's_Bader_charge_e": 1.43, "adatom's_Hirshfeld_moment_muB": 0.0, "change_in_the_work_function_eV": -0.54, "adatom's_rough_share_of_the_motion_along_the_path": 0.45, "atoms_around_the_adatom_A": "Ti 0.00 0.00 0.00; Pt -0.01 2.12 -0.75; Pt 1.46 -1.33 -1.32; Pt -1.47 -1.33 -1.32; Pt 2.72 1.00 -0.95; Pt -2.73 1.00 -0.95; Pt 0.00 0.06 -3.25; Pt 0.00 -3.62 -1.71; Pt 1.43 2.46 -2.90; Pt -1.44 2.46 -2.90"}, "site at the step's foot": {"energy_over_the_terrace_site_eV": -0.822, "nearest_neighbours_A": "1 Pt at 2.44, 2 Pt at 2.51, 1 Pt at 2.60, 1 Pt at 2.61", "distance_beyond_the_edge's_row_A": 2.42, "height_over_the_edge's_row_A": -0.09, "most_displaced_atom_of_the_slab": "Pt, by 0.23 Å", "adatom's_Bader_charge_e": 1.45, "adatom's_Hirshfeld_moment_muB": 0.0, "change_in_the_work_function_eV": -0.37, "atoms_around_the_adatom_A": "Ti 0.00 0.00 0.00; Pt 0.00 -0.89 -2.27; Pt -1.38 1.42 -1.53; Pt 1.39 1.42 -1.54; Pt -1.38 -2.19 -0.28; Pt 1.38 -2.19 -0.28; Pt -2.80 -0.82 -2.11; Pt 2.81 -0.82 -2.11; Pt 0.00 3.77 -1.34"}, "saddle along the step's foot": {"energy_over_the_terrace_site_eV": -0.443, "nearest_neighbours_A": "2 Pt at 2.35, 2 Pt at 2.49", "distance_beyond_the_edge's_row_A": 2.22, "height_over_the_edge's_row_A": -0.19, "most_displaced_atom_of_the_slab": "Pt, by 0.24 Å", "adatom's_Bader_charge_e": 1.43, "adatom's_Hirshfeld_moment_muB": 0.0, "change_in_the_work_function_eV": -0.39, "adatom's_rough_share_of_the_motion_along_the_path": 0.76, "atoms_around_the_adatom_A": "Ti 0.00 0.00 0.00; Pt 0.00 -2.35 0.00; Pt 0.00 1.72 -1.60; Pt 1.41 -0.72 -1.93; Pt -1.41 -0.72 -1.93; Pt 2.79 -2.23 -0.15; Pt -2.79 -2.23 -0.15; Pt -2.78 1.63 -1.60; Pt 2.78 1.63 -1.60; Pt 0.00 -3.15 -2.58; Pt 0.00 0.39 -4.13"}, "rearranged structure": {"energy_over_the_terrace_site_eV": -0.907, "nearest_neighbours_A": "1 Pt at 2.46, 1 Pt at 2.56, 1 Pt at 2.57, 1 Pt at 2.70, 1 Pt at 2.74, 1 Pt at 2.76, 1 Pt at 2.77, 1 Pt at 2.81", "distance_beyond_the_edge's_row_A": 0.2, "height_over_the_edge's_row_A": -0.03, "most_displaced_atom_of_the_slab": "Pt, by 2.62 Å, with its neighbours 1 Ti at 2.46, 1 Pt at 2.58, 1 Pt at 2.68, 1 Pt at 2.71 Å", "adatom's_Bader_charge_e": 1.53, "adatom's_Hirshfeld_moment_muB": 0.0, "change_in_the_work_function_eV": -0.16, "atoms_around_the_adatom_A": "Ti 0.00 0.00 0.00; Pt -1.28 2.04 0.50; Pt 0.01 -1.10 -2.31; Pt 1.37 1.32 -1.73; Pt -1.40 1.24 -1.95; Pt -1.37 -2.36 -0.28; Pt 2.76 -0.17 0.02; Pt 1.36 -2.40 -0.27; Pt -2.81 -0.12 0.06; Pt 2.77 -1.12 -2.41; Pt -0.01 3.63 -1.27; Pt -2.81 -1.13 -2.40"}}, "clean_surface": {"work_function_eV": {"PBEsol": 5.6, "r²SCAN+rVV10": 5.59, "RPBE": 5.34}, "largest_Hirshfeld_moment_of_an_atom_muB": {"PBEsol": 0.0, "r²SCAN+rVV10": 0.35, "RPBE": 0.0}}, "free_atom": {"moment_muB": {"PBEsol": 4.0, "r²SCAN+rVV10": 4.0, "RPBE": 3.7}, "note": "Each is that method's lowest state, while the real atom has 2 unpaired electrons (by ASE's table)."}, "notes_on_the_results": {"doubts": ["The search met a structure in which the atom has gone beneath the surface, or displaced or reacted with its atoms, and which is 0.09 eV lower in PBEsol. So any barriers are those of a metastable adatom. In PBEsol that structure is the exchange's end.", "For the site at the brink, saddle of the descent by exchange, saddle along the step's foot and clean slab, the program warned in RPBE that it couldn't rule out a lower magnetic state.", "The clean slab is magnetic in r²SCAN+rVV10 (up to 0.35 μB on an atom), but not in PBEsol and RPBE. That magnetism may be an error of the functional, which its values then carry."]}, "run_times": ["r²SCAN+rVV10 relaxation of a bulk metal in the DFT code (1 atoms): 10 s on 8 vCPUs (AMD EPYC).", "r²SCAN+rVV10 relaxation of a clean slab (96 atoms): 3,255 s on 16 vCPUs (AMD EPYC).", "PBEsol relaxation of a bulk metal in the DFT code (1 atoms): 7 s on 8 vCPUs (AMD EPYC).", "PBEsol relaxation of a clean slab, 2 runs (96 atoms): 137 to 415 s each on 16 vCPUs (AMD EPYC).", "search for sites and paths on the learned potential PET-MAD-S v1.6.0 (97 atoms): 568 s on 8 vCPUs (AMD EPYC).", "PBEsol single points that steer the search in the DFT code, 7 runs (97 atoms): 241 to 575 s each on 16 vCPUs (AMD EPYC, AMD EPYC 9755, Intel Xeon, Intel Xeon Platinum 8375C).", "search for sites and paths on the learned potential PET-OMAD-S v1.0.0, corrected to the DFT points so far, 5 runs (97 atoms): 180 to 526 s each on 8 vCPUs (AMD EPYC).", "PBEsol points that settle a minimum, and its search for lower states, in the DFT code, 5 runs (97 atoms): 448 to 524 s each on 16 vCPUs (AMD EPYC, Intel Xeon).", "PBEsol points that settle a saddle, and its search for lower states, in the DFT code, 4 runs (97 atoms): 490 to 915 s each on 16 vCPUs (AMD EPYC, Intel Xeon).", "PBEsol single point of a clean slab, with the search for lower states, in the DFT code (96 atoms): 382 s on 16 vCPUs (AMD EPYC).", "PBEsol states of a free atom in the DFT code (1 atoms): 24 s on 8 vCPUs (AMD EPYC).", "PBEsol single points for the adatom's vibrations in the DFT code, 6 runs (97 atoms): 303 to 793 s each on 16 vCPUs (AMD EPYC, AMD EPYC 9755, Intel Xeon).", "r²SCAN+rVV10 single point of a clean slab, with the search for lower states, in the DFT code (96 atoms): 2,962 s on 16 vCPUs (AMD EPYC).", "r²SCAN+rVV10 states of a free atom in the DFT code (1 atoms): 54 s on 8 vCPUs (AMD EPYC).", "r²SCAN+rVV10 points that settle a minimum, and its search for lower states, in the DFT code, 3 runs (97 atoms): 1,841 to 2,728 s each on 32 vCPUs (Intel Xeon).", "r²SCAN+rVV10 points that settle a saddle, and its search for lower states, in the DFT code, 4 runs (97 atoms): 1,076 to 2,217 s each on 32 vCPUs (AMD EPYC, Intel Xeon).", "RPBE relaxation of a bulk metal in the DFT code (1 atoms): 8 s on 8 vCPUs (AMD EPYC).", "RPBE relaxation of a clean slab, 2 runs (96 atoms): 187 to 917 s each on 16 vCPUs (AMD EPYC).", "RPBE single point of a clean slab, with the search for lower states, in the DFT code (96 atoms): 1,098 s on 16 vCPUs (AMD EPYC).", "RPBE states of a free atom in the DFT code (1 atoms): 65 s on 8 vCPUs (AMD EPYC).", "RPBE points that settle a minimum, and its search for lower states, in the DFT code, 3 runs (97 atoms): 580 to 2,358 s each on 16 vCPUs (AMD EPYC, Intel Xeon).", "RPBE points that settle a saddle, and its search for lower states, in the DFT code, 4 runs (97 atoms): 653 to 3,738 s each on 16 vCPUs (AMD EPYC, Intel Xeon).", "r²SCAN+rVV10 points that settle a minimum, and its search for lower states, in the DFT code (97 atoms): 84 s on one H100.", "RPBE points that settle a minimum, and its search for lower states, in the DFT code (97 atoms): 38 s on one H100."]}